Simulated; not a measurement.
{"material": "amorphous Ta₀.₆Ge₀.₄O₂.₃ on 4H-SiC", "family": "amorphous insulators on GaN and silicon carbide", "design": {"channel": "4H-SiC", "host": "Ta", "guest": "Ge", "share": 0.4, "nitrogen": 0}, "what": "band alignment of amorphous Ta₀.₆Ge₀.₄O₂.₃ on 4H-SiC(0001)", "method": "The line-up is the mean of 10 stacks in r²SCAN, and the insulator's edges are the median of 6 vibrating cells in dielectric-dependent PBE0. All were quenched with the learned potential PET-MAD. The channel's edges are HSE06's, with spin–orbit coupling. The code is our DFT code, but for the channel's lattice and spin–orbit shift and the permittivity, which are VASP's. The interfaces are abrupt, with no interlayer. A stack has a gap if r²SCAN gives it over 0.3 eV at its one k-point. The others are averaged in, and the barriers are unsound if they are the majority. The optical permittivity is from r²SCAN in VASP.", "check_against_measurements": {"summary": "Barriers for holes were compared with 18 photoemission values from three groups, mostly of simple oxides on GaN. A change of insulator within one group's values was 0.63 eV off, against 1.03 eV for predicting no change, but among the metal oxides alone it was hardly better than predicting no change. Barriers for electrons failed the same check (1.6 eV off, no better than no change), and oxynitrides, the interface's own dipole and the other properties are unchecked.", "properties": {"barrier for holes": {"bar": "missed, with an error in a change of 0.63 eV, where 0.5 was allowed and predicting no change gives 1.03", "least_change_taken_as_resolved": "0.65 eV"}}, "failed": {"barrier for electrons": "an error in a change of 1.63 eV, against a bar of 0.50 and 1.60 for predicting no change"}}, "known_limit": "Against 12 measured cases on GaN and SiC, ten of this method's conduction edges were within about 0.8 eV, as often high as low. MgO's was about 3 eV too low, and that of an oxide of Al and Ti 1.5 eV too high. So a change in the barrier for electrons between insulators was no better than predicting none.", "caveats": ["By our own rule, a cell is partly crystallised if its cations' strongest Bragg peak is over half a perfect crystal's. Glassy ones have 0.15 to 0.4 of it, and some lie between.", "The hybrid's gaps of these glasses can miss those of real films by about 2 eV either way. Silica's is 9.9 eV against a measured 8.9 (Afanas'ev and Stesmans, 2000), and MgO's barriers on GaN are 2.3 eV for holes and 0.1 for electrons, against a measured 1.2 and 2.8 (Supardan and colleagues, 2019)."], "percent_of_stacks_with_a_gap": 100.0, "channel_gap_ev": 3.137, "values": {"electron_barrier_ev": 0.631, "hole_barrier_ev": 2.49, "insulator_gap_ev": 6.258, "density_g_cm3": 5.587, "optical_permittivity": 3.335}, "standard_errors_of_sampling": {"electron_barrier_ev": 0.134, "hole_barrier_ev": 0.125, "insulator_gap_ev": 0.09, "density_g_cm3": 0.075, "optical_permittivity": 0.034}, "partly_crystallised_but_counted_with_the_rest": {"stacks": "0 of 10", "cells_of_the_glass": "0 of 6"}, "definitions": "The barrier for holes is the channel's valence edge less the insulator's, and that for electrons is the insulator's conduction edge less the channel's. By our own rule, the glass's valence edge passes over one filled level for every 20 anions, which in oxides usually puts it 0.2 to 0.7 eV under the highest, and with nitrogen can put it further. Its conduction edge passes over up to as many empty levels that are spread over fewer than ten atoms.", "run_times": ["r²SCAN and HSE06 on the channel's crystal in our DFT code (8 atoms): 8 s on 16 vCPUs (Intel Xeon).", "melt, quench and vibrations of the glass with PET-MAD, 6 runs (99 atoms): 1,919 to 2,270 s each on 4 vCPUs (AMD EPYC).", "r²SCAN relaxation of the glass in our DFT code, 6 runs (99 atoms): 188 to 647 s each on 16 vCPUs (AMD EPYC, Intel Xeon).", "levels of the glass in our DFT code, once with HSE06 and twice with dielectric-dependent PBE0, 6 runs (99 atoms): 262 to 554 s each on 16 vCPUs (AMD EPYC, Intel Xeon).", "melt and quench of the insulator on the channel with PET-MAD, 10 runs (279 atoms): 1,323 to 2,116 s each on 16 vCPUs (AMD EPYC).", "r²SCAN relaxation of the stack in our DFT code, 10 runs (375 atoms): 191 to 733 s each on 16 vCPUs (AMD EPYC, Intel Xeon)."]}